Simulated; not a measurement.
{"formula": "C6H5F3N2OS", "space_group": "Pnma", "property": "electric field gradients and quadrupole couplings", "method": {"name": "r²SCAN+rVV10", "program": "dft", "known_error": "In our tests on 74 crystals, 83 quadrupole couplings of various elements lay typically 10% from the measured ones, and within 25% four times in five, though small ones can be far off."}, "notes": ["The gradients are for atoms at rest. Vzz is the tensor's principal value of largest size. A coupling is the size of eQVzz/h, for the isotope's tabulated quadrupole moment Q (Stone, IAEA, INDC(NDS)-0833, 2021). A site's number counts its element's sites in the structure's order.", "Our tests had no ²H, and no ¹⁴N in a molecule. Where water or a CH₃, NH₃ or NH₄ group turns, a measured coupling is an average, and can be far smaller.", "The remaining notes are on the crystal's structure and ground state.", "In a crystal of molecules, the gap in r²SCAN+rVV10 was typically 35 to 45% narrower than by G₀W₀ in our tests."], "caution": "Some of these results are doubtful; see the notes after them.", "values": {"sites": {"C1": {"Vzz_1e21_V_per_m2": -2.2, "asymmetry": 0.76}, "C2": {"Vzz_1e21_V_per_m2": 2.95, "asymmetry": 0.96}, "C3": {"Vzz_1e21_V_per_m2": -2.56, "asymmetry": 0.34}, "C4": {"Vzz_1e21_V_per_m2": 1.59, "asymmetry": 0.56}, "C5": {"Vzz_1e21_V_per_m2": -3.58, "asymmetry": 0.01}, "C6": {"Vzz_1e21_V_per_m2": 4.12, "asymmetry": 0.19}, "H1": {"Vzz_1e21_V_per_m2": 2.79, "asymmetry": 0.19, "isotope": "2H", "quadrupole_coupling_size_MHz": 0.193, "highest_NQR_line_MHz": 0.154}, "H2": {"Vzz_1e21_V_per_m2": 2.94, "asymmetry": 0.08, "isotope": "2H", "quadrupole_coupling_size_MHz": 0.203, "highest_NQR_line_MHz": 0.156}, "H3": {"Vzz_1e21_V_per_m2": 2.75, "asymmetry": 0.08, "isotope": "2H", "quadrupole_coupling_size_MHz": 0.19, "highest_NQR_line_MHz": 0.146}, "H4": {"Vzz_1e21_V_per_m2": 2.73, "asymmetry": 0.09, "isotope": "2H", "quadrupole_coupling_size_MHz": 0.189, "highest_NQR_line_MHz": 0.146}, "O": {"Vzz_1e21_V_per_m2": -15.6, "asymmetry": 0.3, "isotope": "17O", "quadrupole_coupling_size_MHz": 9.65, "highest_NQR_line_MHz": 2.85}, "N1": {"Vzz_1e21_V_per_m2": -6.13, "asymmetry": 0.23, "Vzz_axis": "along b", "isotope": "14N", "quadrupole_coupling_size_MHz": 3.03, "highest_NQR_line_MHz": 2.45}, "N2": {"Vzz_1e21_V_per_m2": -5.78, "asymmetry": 0.63, "Vzz_axis": "along b", "isotope": "14N", "quadrupole_coupling_size_MHz": 2.86, "highest_NQR_line_MHz": 2.6}, "S": {"Vzz_1e21_V_per_m2": 20.7, "asymmetry": 0.93, "isotope": "33S", "quadrupole_coupling_size_MHz": 34.7, "highest_NQR_line_MHz": 19.7}, "F1": {"Vzz_1e21_V_per_m2": 27.6, "asymmetry": 0.03}, "F2": {"Vzz_1e21_V_per_m2": 27.6, "asymmetry": 0.02}}}, "structure": {"cell": {"a": 16.914, "b": 6.659, "c": 6.747}, "sites": [["C", "4c", 0.0026, 0.25, 0.0049], ["C", "4c", 0.0802, 0.25, 0.3117], ["C", "4c", 0.1445, 0.25, -0.0037], ["C", "4c", 0.1511, 0.25, 0.1951], ["C", "4c", 0.215, 0.25, 0.8597], ["C", "4c", 0.4376, 0.25, 0.1682], ["H", "4c", 0.0694, 0.25, 0.7532], ["H", "4c", 0.2073, 0.25, 0.2701], ["H", "4c", 0.3865, 0.25, 0.2649], ["H", "8d", 0.0619, 0.6175, 0.5736], ["O", "4c", 0.0794, 0.25, 0.4938], ["N", "4c", 0.0085, 0.25, 0.2079], ["N", "4c", 0.073, 0.25, 0.9051], ["S", "4c", 0.4182, 0.25, 0.6222], ["F", "4c", 0.2826, 0.25, 0.9616], ["F", "8d", 0.2147, 0.0874, 0.7418]], "relaxed_in": "r²SCAN+rVV10", "starting_structure": "a measured one from the Crystallography Open Database"}, "ground_state": {"method": "r²SCAN+rVV10", "program": "dft", "energy_above_hull_meV_per_atom": 234, "magnetic_order": "none"}, "notes_on_the_results": {"notes": ["By Löwdin's projections, N1's p orbital along the axis of Vzz holds 1.49 electrons, and the two across it 1.19 each on average; N2's p orbital along the axis of Vzz holds 1.52 electrons, and the two across it 1.25 each on average. These counts move charge from anions to cations, so they compare only between sites with like neighbours, and to about 0.03 electron. In our tests such counts followed large changes of a gradient, but not always those of about 10%.", "Where the asymmetry is near 1, Vzz's sign and axis say little.", "The remaining notes are on the crystal's structure and ground state.", "Its volume ends 8% smaller than in the measured structure from which it began. The calculation leaves out thermal and zero-point expansion."]}, "run_times": {"this_property": ["r²SCAN+rVV10 single point with electric field gradients (72 atoms, 60 k-points): 25 s on 16 vCPUs (Intel Xeon).", "r²SCAN+rVV10 single point (72 atoms, 60 k-points): 67 s on 16 vCPUs (Intel Xeon).", "Together these used 25 vCPU-minutes."]}}